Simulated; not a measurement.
{"formula": "BiSbTeSe2", "space_group": "R3m", "property": "relaxed structure and ground state", "method": {"name": "r²SCAN+D4", "program": "dft", "in_general": "The crystal is relaxed with density functional theory in a plane-wave PAW code, using r²SCAN+D4, with spin. That is r²SCAN, a meta-GGA functional, with the D4 correction for dispersion forces. DFT starts from a learned potential's guess (PET-MAD or PET-OMat) where that lies near the starting structure, and from the starting structure too where the guess goes far. A few collinear magnetic orders are tried wherever a moment survives, and the relaxation keeps the starting symmetry unless such an order lowers it. All this is at 0 K, for perfectly ordered crystals, without zero-point energy, spin–orbit coupling or a Hubbard U. D4 adds an attraction between pairs of atoms, whose strength goes by their elements, their numbers of neighbours and their estimated charges, and a term for triples. For many elements the pairs' strength can change abruptly with the number of neighbours, which put steps of up to 40 meV per atom in the energies of their measured crystals as we scaled the cells. Such steps turned up with Be, Na, Mg, K, Ca, Cr, Mn, Fe, Co, Ni, Rb, Sr, Tc, Ru, Pd, In, Sn, Cs, Ba, Eu, Re, Os, Tl and Pb, though seldom with some of them. Smaller ones, of up to about 7 meV per atom, also turned up with some of the other elements, most often Mo and W.", "caveats": ["Spin–orbit coupling, which is left out, may narrow or close this gap. In our tests on 266 insulators with bismuth, pooled over methods from PBE and r²SCAN to hybrids and G₀W₀, it took 0.45 eV off the gap in the median, and up to 1.7.", "The real crystal has Bi and Sb mixed on one site, and Te and Se on another. This is an ordered model of it, with one element in each plane."]}, "values": {"volume_Å3_per_atom": 30.23, "density_g_per_cm3": 6.77, "formation_energy_eV_per_atom": -0.318, "band_gap_eV": 0.64, "least_direct_gap_eV": 0.64, "magnetic_order": "none"}, "structure": {"cell": {"a": 4.177, "c": 30.013}, "sites": [["Bi", "3a", 0, 0, 0], ["Sb", "3a", 0, 0, 0.2091], ["Te", "3a", 0, 0, 0.8182], ["Se", "3a", 0, 0, 0.3849], ["Se", "3a", 0, 0, 0.6038]], "relaxed_in": "r²SCAN+D4", "starting_structure": "a calculated one, made by putting other elements into a structure from the Materials Project or the Crystallography Open Database and relaxing it with the learned potential PET-OMat", "before_relaxation": {"space_group": "R3m", "cell": {"a": 4.245, "c": 30.611}, "sites": [["Bi", "3a", 0, 0, 0], ["Sb", "3a", 0, 0, 0.2125], ["Te", "3a", 0, 0, 0.8232], ["Se", "3a", 0, 0, 0.3838], ["Se", "3a", 0, 0, 0.6046]]}}, "notes_on_the_results": {"notes": ["Relaxed BiSbTeSe₂: space group R3m, 5 atoms in the primitive cell, 30.23 Å³ per atom, 6.77 g/cm³", "Neighbours: Bi has 6 Se (3 at 2.87 and 3 at 3.06 Å) [BiSe₆ octahedron, angles 86 to 94°]. Sb has 3 Te at 2.97 Å and 3 Se at 3.03 Å [SbTe₃Se₃ octahedron]. Te has 3 Sb at 2.97 Å. Se1 has 3 Bi at 2.87 Å. Se2 has 3 Sb at 3.03 Å and 3 Bi at 3.06 Å.", "The strongest bonds, judged by their lengths, form layers, and the shortest contact between those is Te–Se at 3.85 Å.", "Formation energy: −0.318 eV per atom, from rhombohedral Bi (space group R-3m), rhombohedral Sb (space group R-3m), trigonal Te (space group P3_121) and trigonal Se (space group P3_121).", "Magnetism: no moments survive from a start with parallel spins.", "Band gap (r²SCAN+D4): 0.64 eV, direct, at Γ. Spin–orbit coupling, which is left out, may narrow or close this gap. In our tests on 266 insulators with bismuth, pooled over methods from PBE and r²SCAN to hybrids and G₀W₀, it took 0.45 eV off the gap in the median, and up to 1.7."]}, "run_times": {"this_calculation": ["r²SCAN+D4 single point (5 atoms, 100 k-points, spin-polarised): 13 s on 4 vCPUs (AMD EPYC).", "r²SCAN+D4 relaxation, 2 runs (5 atoms): 18 s (121 k-points, 7 steps) and 30 s (338 k-points, 6 steps) on 4 vCPUs (AMD EPYC).", "r²SCAN+D4 single point with band energies, 2 runs (5 atoms, 169 k-points): 7 s (bands at 3 k-points) and 14 s (bands at 88 k-points) on 4 vCPUs (AMD EPYC).", "Together these used 5.5 vCPU-minutes."]}}